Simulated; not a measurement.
{"formula": "C12H8Br2N4Ni", "space_group": "Pnnm", "property": "refractive index and optical absorption", "method": {"name": "r²SCAN+rVV10 by independent particles, moved to HSE06's gap, without excitons, local fields, phonons or spin–orbit coupling", "program": "dft", "known_error": "We have no test on magnets, and in our tests on 54 other crystals with direct gaps over 1.2 eV, it missed the refractive index measured below the gap by 3% on average."}, "notes": ["In a magnet one shift for all transitions is crude, and those within an ion's own shell, which colour many such crystals, are missing. Local fields would lower the index and the absorption most for light polarised perpendicular to its chains.", "The onsets share the error of HSE06's gap. In our tests on 44 magnetic insulators of 3d metals, HSE06 missed the measured gap, mostly an edge of absorption, by 0.7 eV on average, and was usually too wide.", "Coordinates of k are in the reciprocal axes of the conventional cell.", "The remaining notes are on the crystal's structure and ground state.", "Without a U, the gap in r²SCAN+rVV10 of a compound with moments on an open d shell can be several times too narrow.", "r²SCAN+rVV10 can choose the wrong magnetic order, or give one to a crystal that really has none."], "caution": "The crystal's structure or ground state is in some doubt; see the notes after the results.", "values": {"refractive_index_at_long_wavelengths": 1.82, "electronic_permittivity": 3.33, "refractive_index_at_589_nm": 1.89, "refractive_index_at_589_nm_by_polarisation": {"along a": 1.96, "along b": 2.04, "along c": 1.65}, "birefringence_at_long_wavelengths": 0.341, "birefringence_at_589_nm": 0.385, "abbe_number": 16, "onset_of_direct_absorption_at_1_per_μm_eV": 3.06, "onset_above_band_gap_eV": 0.37, "onset_of_direct_absorption_at_10_per_μm_eV": 4.28, "direct_absorption_at_589_nm_per_μm": 0, "efficiency_of_an_ideal_solar_cell_0.5_μm_thick_by_direct_absorption_percent": 3.1}, "structure": {"cell": {"a": 7.133, "b": 26.516, "c": 3.688}, "sites": [["Ni", "2a", 0, 0, 0], ["C", "4g", 0.0534, 0.1122, 0], ["C", "4g", 0.1429, 0.1584, 0], ["C", "4g", 0.3386, 0.1588, 0], ["C", "4g", 0.3323, 0.0688, 0], ["C", "4g", 0.4347, 0.113, 0], ["C", "4g", 0.4417, 0.2048, 0], ["N", "4g", 0.1446, 0.068, 0], ["N", "4g", 0.4682, 0.7589, 0], ["H", "4g", 0.0978, 0.8902, 0], ["H", "4g", 0.0638, 0.1931, 0], ["H", "4g", 0.4024, 0.0327, 0], ["H", "4g", 0.4139, 0.8887, 0], ["Br", "4g", 0.2823, 0.4665, 0]], "relaxed_in": "r²SCAN+rVV10", "starting_structure": "a measured one from the Crystallography Open Database"}, "ground_state": {"method": "r²SCAN+rVV10", "program": "dft", "energy_above_hull_meV_per_atom": 283, "magnetic_order": "ferromagnetic", "kind_of_order_is_decided_in_this_method": false}, "notes_on_the_results": {"notes": ["Every transition is moved up by 0.94 eV, which makes the least direct gap 3.06 eV, as in HSE06. The band gap in HSE06 is 2.69 eV, and without phonons nothing is absorbed between the two.", "The transition across r²SCAN+rVV10's least direct gap, at the zone-boundary point k = (0, 0, 0.5), is forbidden or nearly so: its Kane energy 2|p|²/m is under 0.01 eV. The first transition at that point whose mean Kane energy is 1 eV or more lies 1.33 eV higher.", "Some polarisation reaches 1 per μm at 3.06 eV, and at 3.37 eV all of them do, a spread of 0.31 eV. By axis, it is first reached at 3.06 eV along a, 3.07 eV along b and 3.37 eV along c.", "Up to 10 eV, the mean ε₂, smoothed by 0.1 eV, has 5 peaks, of which the lowest in energy and the most prominent are 4.5 at 5.2 eV, 4.3 at 5.9 eV, 3.3 at 6.7 eV and 4.2 at 9.4 eV.", "Sunlight (AM1.5G) offers 4.1 mA/cm² above the band gap of 2.69 eV, of which a film 500 nm thick on a mirror, with no reflection at its front, absorbs 1.4 by direct transitions. With only the radiative loss of a perfect absorber with that gap, a film's efficiency would be 3.1%. With so indirect a gap a real film also absorbs with a phonon's help, as silicon does, and could be far more efficient.", "The remaining notes are on the crystal's structure and ground state.", "The magnetic order is undecided, since the lowest states are too close to rank with confidence."]}, "run_times": {"this_property": ["HSE06 single point with band energies (54 atoms, 18 k-points, bands at 7 k-points, spin-polarised): 67 s on 32 vCPUs (AMD EPYC).", "r²SCAN+rVV10 single point with independent-particle optics (54 atoms, 56 k-points, 28-point k-mesh for the optics, 273 bands, k·p interpolation between the k-points, spin-polarised): 99 s on 16 vCPUs (AMD EPYC).", "r²SCAN+rVV10 single point with independent-particle optics (54 atoms, 56 k-points, 1 k-point for the optics, 85 empty bands, spin-polarised): 2.0 min on 16 vCPUs (AMD EPYC).", "Together these used 95 vCPU-minutes."]}}